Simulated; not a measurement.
{"formula": "Sr5Ni2Zn5", "space_group": "C2/m", "property": "optical response and colour of a metal", "method": {"name": "r²SCAN", "program": "dft", "known_error": "In our tests on 21 metals, its reflectance near 633 nm missed the measured one by 4 percentage points in the median, but by 19 to 28 in copper, TiN and AuAl₂, and in an earlier test by 38 in VN."}, "notes": ["The spectrum is that of independent particles, without local fields or spin–orbit coupling. The free electrons' damping isn't calculated, but taken as 0.1 eV. The transitions between bands are smeared by 0.1 eV, and their lifetimes, which would smooth peaks and dips, are left out.", "A reflectance is a flat surface's at normal incidence, and the colour is that of its mirror reflection in daylight. They and ε are means over polarisations. The film is free-standing and has that mean ε, and the sunlight is AM1.5G. The sphere is far smaller than the wavelength, and a value for a range is a mean over photon energy.", "The lowest plasmon is taken as the first energy at which ε₁ rises through zero with an ε₂ under 2, or under 5 if that zero is sharp. The strongest peak of energy loss can lie far higher."], "values": {"unscreened_plasma_energy_of_free_electrons_eV": 3.32, "least_unscreened_plasma_energy_over_polarisations_eV": 2.99, "polarisation_of_plasmon_and_onset": "in the direction in which the crystal conducts best", "lowest_plasmon_eV": 7.03, "interband_onset_eV": null, "reflectance_percent": {"450 nm": 57, "550 nm": 57, "633 nm": 59, "650 nm": 59}, "permittivity_at_633_nm": {"ε1": -6.6, "ε2": 12}, "interband_ε2": {"0.5 eV": 72, "0.75 eV": 51, "1 eV": 34, "1.25 eV": 22, "1.5 eV": 15, "2 eV": 11, "3 eV": 6.0, "5 eV": 2.6}, "plasmonic_quality_−ε1/ε2_at_633_nm": 0.57, "colour_CIELAB": {"L*": 81, "a*": 0, "b*": 1, "C*": 1}, "sunlight_absorbed_by_an_opaque_piece_percent": 35, "daylight_through_a_10_nm_film_percent": 37, "width_of_hyperbolic_range_eV": 0.0, "absorption_of_a_small_sphere_in_water_um2_per_um3": {"400 to 700 nm": 28, "700 to 1350 nm": 6.8}, "mean_interband_ε2_from_800_to_2500_nm": 36}, "structure": {"cell": {"a": 16.327, "b": 4.203, "c": 12.005, "beta": 128.87}, "sites": [["Sr", "2a", 0, 0, 0], ["Sr", "4i", 0.3078, 0, 0.4228], ["Sr", "4i", 0.3826, 0, 0.1836], ["Ni", "4i", 0.3884, 0, 0.7394], ["Zn", "2c", 0, 0, 0.5], ["Zn", "4i", 0.0719, 0, 0.3167], ["Zn", "4i", 0.297, 0, 0.8384]], "relaxed_in": "r²SCAN", "starting_structure": "a calculated one from the Alexandria database"}, "ground_state": {"method": "r²SCAN", "program": "dft", "energy_above_hull_meV_per_atom": 67, "magnetic_order": "none"}, "notes_on_the_results": {"notes": ["The free electrons' plasma energy is 3.32 eV (3.6 along b, 3.4 nearly perpendicular to the bc plane and 3.0 at 5° from c). The plasmon is given for light polarised in the direction in which the crystal conducts best. With the transitions between bands, the lowest plasmon lies at 7.03 eV, where that polarisation's ε₁ rises through zero and ε₂, with the free electrons' part, is 1.7.", "For light polarised in the direction in which the crystal conducts best, the ε₂ of the transitions between bands is already over 1 at 0.3 eV, the lowest energy that is looked at, so no onset is given. A clear window, in which it stays under 1 just above the plasmon, is looked for only where the plasmon lies under 5 eV.", "At 633 nm, by axis, ε is −8.6 + 13i at 20° from a, −7.5 + 11i along b and −3.6 + 10i at 59° from c. Depending on the polarisation, the reflectance runs from 52 to 63%, a contrast of 11 points.", "Between 0.5 and 5 eV, a small sphere of it in water absorbs with its most prominent peak at 4.04 eV, where its cross-section for each volume is 128 μm² per μm³ and ε is −2.4 + 2.2i for the polarisation that absorbs most. The sphere's plasmon needs ε₁ near −3.5 and a small ε₂.", "From 7.04 eV to 7.67 eV, ε₁ is negative for one polarisation and positive for another, and that is the widest of several such stretches. But to count as hyperbolic it has to be larger in size than ε₂ in both, and no such range is 0.05 eV wide. Within that stretch it comes nearest at 7.20 eV, where ε is −0.22 + 1.9i at 14° from a and 0.19 + 1.8i along b."]}, "run_times": {"this_property": ["r²SCAN single point with independent-particle optics (12 atoms, 200 k-points, 100-point k-mesh for the optics, 198 bands, k·p interpolation between the k-points): 77 s on 16 vCPUs (Intel Xeon)."]}}